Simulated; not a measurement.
{"formula": "Ba3Mg7Ga4", "space_group": "C2/m", "property": "orbital make-up of the electronic states", "method": {"name": "r²SCAN, with Löwdin's projections of the states", "program": "our DFT code", "known_error": "In our tests on 61 crystals, our DFT code and VASP agreed within 0.05 eV on a centre and 1 point on a share nine times in ten, but another choice of orbitals often changes a share by 10 to 60% of itself, and typically moves a centre by 0.1 eV, or by 0.3 for an early metal's d and 0.7 for a metal's p."}, "notes": ["Our DFT code projects the states on free atoms' orbitals, made orthogonal by Löwdin's method, and our own script averages over energy, so counts and shares are approximate.", "A shell's centre is the mean energy of the middle 80% of its filled states, over all its element's atoms, and its marks are the means around their 10% and 90% points. Its count includes its share of the bonds, so a formally empty shell has one too.", "Energies are from the Fermi level, and states are counted down to −17 eV. A shell may have gaps between its marks, so its centre is a mean and needn't be a level. Weight in a distant band can pull a mark far out, and the centre too.", "Densities of states are of both spins, and are converged to about 5%, except beside narrow peaks and in dips. Those at the Fermi level are averaged over about 0.1 eV, so beside a steep edge they take in its tail.", "The rest of the states lies in shells that aren't named, such as most elements' outer s, or in no orbital, as between the atoms. Most metals' empty p shells aren't projected on, so their neighbours' counts and shares take in part of that weight.", "The empty d shell of Ba is projected on for the shares, and not for the counts.", "The d shell of Ba is wide enough to take in part of the neighbours' states, so its weight at the Fermi level can be too high.", "These states are calculated without spin–orbit coupling, which would split Ba 5p."], "values": {"filled_shells": {"Ba 5p": {"electrons_per_atom": 6.0, "centre_eV": -13.61, "lower_mark_eV": -13.7, "upper_mark_eV": -13.3}, "Ga 4s": {"electrons_per_atom": 1.7, "centre_eV": -5.88, "lower_mark_eV": -6.8, "upper_mark_eV": -2.6}, "Ga 4p": {"electrons_per_atom": 3.6, "centre_eV": -1.44, "lower_mark_eV": -3.6, "upper_mark_eV": -0.3}}, "states_at_the_fermi_level_per_eV_per_atom": 0.53, "mean_states_per_eV_per_atom_in_ranges_from_the_fermi_level": {"−1.5 to 0 eV": 0.59, "−0.3 to 0 eV": 0.63, "0 to 0.3 eV": 0.5, "0 to 1.5 eV": 0.39}, "shares_at_the_fermi_level_percent": {"Ga 4p": 47, "Ba 5d": 32, "Ga 4s": 2, "the rest": 19}, "states_at_the_fermi_level_per_eV_per_atom_of_its_element": {"Ba 5d": 0.81, "Ga 4s": 0.03, "Ga 4p": 0.87}}, "structure": {"cell": {"a": 18.059, "b": 4.865, "c": 10.473, "beta": 124.78}, "sites": [["Ba", "2a", 0, 0, 0], ["Ba", "4i", 0.2998, 0, 0.2922], ["Mg", "2c", 0, 0, 0.5], ["Mg", "4i", 0.1629, 0, 0.4247], ["Mg", "4i", 0.3267, 0, 0.9812], ["Mg", "4i", 0.495, 0, 0.7031], ["Ga", "4i", 0.1223, 0, 0.8341], ["Ga", "4i", 0.3429, 0, 0.719]], "relaxed_in": "r²SCAN", "starting_structure": "a calculated one from the Alexandria database"}, "ground_state": {"method": "r²SCAN", "program": "our DFT code", "energy_above_hull_meV_per_atom": 52, "magnetic_order": "none"}, "notes_on_the_results": {"notes": ["Within 1.5 eV of the Fermi level the density of states, per eV and atom and averaged over about 0.1 eV, is highest (0.82) at −0.35 eV. It stays above half of that from −1.33 to +0.38 eV. Within 1.5 eV of the Fermi level it is lowest (0.30) at +1.20 eV."]}, "run_times": {"this_property": ["Our DFT code, r²SCAN single point with density of states, 2 runs (14 atoms, 8×8×8 k-mesh, 15×15×15 k-mesh for the density of states): 5.3 to 5.8 min each on 16 vCPUs (AMD EPYC).", "Of these, the runs added for the analysis of the shells (methods run: r²SCAN) used 92 vCPU-minutes.", "Of these, the runs added for the analysis of the Fermi level (methods run: r²SCAN) used 86 vCPU-minutes.", "A calculation may also rest on runs that weren't added for it."]}}